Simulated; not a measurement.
{"material": "In(101) on MoC(10−11) (tungsten carbide structure)", "family": "metal films on conducting carbides and nitrides", "design": {"metal": "In(101)", "substrate": "MoC(10-11)"}, "interface": "In(101) on MoC(10−11) (tungsten carbide structure)", "metal_structure": "body-centred tetragonal", "model": "A clean film on a clean face, at 0 K. It is strained to a common cell with at least six of its atoms to a layer, and never to a smaller one or a multiple of that, even where the two lattices match, so it usually meets the face at many different sites. The work of adhesion is the work to part them, or twice the metal's surface energy if that is less. The contact angle follows from it by the Young–Dupré equation.", "method": "r²SCAN+rVV10 with PAW at 450 eV, in the DFT code. The learned potential PET-MAD searched for the face's reconstruction and the film's placing, and DFT relaxed the lowest that it found, with the ceramic's lower half held and the film's outer layers rigid. There is no dipole correction. Each material's crystal and surface energy, and an insulator's band edges, were calculated once beforehand, and aren't among this design's timed runs.", "check_against_measurements": {"summary": "The work of adhesion was compared with published wetting, mostly read at second hand (Samsonov 1980, Xiao 1996, Nicholas 1998, Frage 2002, and others). Nearly all is of liquid drops, whose works were divided by 0.78, the median ratio of the liquids' measured tensions to the calculated surface energies. Only six pairs on these crystals were scored, too few for a verdict. Changes between Ag, Cu, Co and Ni on TiN were 0.89 J/m² off, against 1.68 for predicting none. The one change of substrate was 2.7 J/m² off, against a single doubtful angle for Co on ZrN, so the least change is supported only for a change of metal. On TiN and TiC, Ag, Cu, Co and Sn came out 0.5 to 1.2 J/m² too high. Pairs that reacted in the laboratory or were disputed were left out, though some are allowed here, such as Co on TiC. The angle was not scored, and the height is unchecked. Those six are all on the rock salt structure. Two that were found later, Cu on Mo₂C and Ag on Ti₂SnC, were missed by 0.1 and 0.2 J/m². The second was calculated to wet fully, so its value is just twice silver's surface energy. The other structures are unchecked, as are films of Sb, Bi and compounds.", "properties": {"work of adhesion": {"bar": "missed, with an error in a change of 1.30 J/m² where at most 0.45 was allowed, on 4 independent changes where 8 were needed", "least_change_taken_as_resolved": "1.5 J/m²"}}}, "work_of_adhesion_J_per_m2": 1.03, "work_to_part_J_per_m2": 2.31, "work_to_part_before_sides_relax_J_per_m2": 2.46, "work_to_part_by_PET_MAD_J_per_m2": 1.87, "given_back_as_sides_relax_J_per_m2": {"film": 0.08, "ceramic": 0.07}, "contact_angle_degrees": 0, "metal_surface_energy_J_per_m2": 0.52, "ceramic_surface_energy_mean_of_both_faces_J_per_m2": 3.87, "first_layer_above_highest_ceramic_atom_angstrom": 2.34, "first_layer_to_nearest_ceramic_atom": {"In–C": {"least_angstrom": 2.47, "mean_angstrom": 3.0, "film_atoms": 6, "film_atoms_near_the_least": 2, "near_means_within_angstrom": 0.35}, "In–Mo": {"least_angstrom": 2.85, "mean_angstrom": 2.9, "film_atoms": 6, "film_atoms_near_the_least": 6, "near_means_within_angstrom": 0.35}}, "in_the_top_angstrom_of_a_cell_of_the_bare_face": "1 Mo and 1 C", "area_angstrom2": 54.9, "film_principal_strains": [0.01, -0.047], "angle_as_laid_between_film_shortest_in_plane_bond_and_face_shortest_repeat_degrees": 52.4, "k_mesh": [5, 3, 1], "crystals": ["MoC is indexed in P-6m2, with a = 2.906 Å, c = 2.815 Å, as DFT relaxed it. It started from the Materials Project's entry mp-2305, which PET-MAD relaxed first."], "structure_relaxed_by_PET_MAD": {"cell_angstrom": [[-5.089, 2.712, 0.0], [-4.961, -8.136, 0.0], [0.0, 0.0, 29.481]], "elements": ["C", "C", "C", "C", "C", "Mo", "Mo", "Mo", "Mo", "Mo", "C", "C", "C", "C", "C", "Mo", "Mo", "Mo", "Mo", "Mo", "C", "C", "C", "C", "C", "Mo", "Mo", "Mo", "Mo", "Mo", "C", "C", "C", "C", "C", "Mo", "Mo", "Mo", "Mo", "Mo", "C", "C", "C", "C", "C", "Mo", "Mo", "Mo", "Mo", "Mo", "In", "In", "In", "In", "In", "In", "In", "In", "In", "In", "In", "In", "In", "In", "In", "In", "In", "In", "In", "In", "In", "In", "In", "In"], "positions_angstrom": [[-9.046, -5.038, 5.5], [-6.044, -2.326, 5.5], [-5.0, -5.038, 5.5], [-3.042, 0.386, 5.5], [-1.998, -2.326, 5.5], [-6.878, -4.204, 5.746], [-3.876, -1.492, 5.746], [-2.832, -4.204, 5.746], [-5.834, -6.916, 5.746], [-4.92, 1.22, 5.746], [-7.872, -3.03, 7.317], [-4.869, -0.317, 7.317], [-3.826, -3.03, 7.317], [-6.828, -5.742, 7.317], [-0.824, -0.317, 7.317], [-8.872, -4.971, 7.6], [-5.87, -2.259, 7.6], [-4.826, -4.971, 7.6], [-2.868, 0.453, 7.6], [-1.824, -2.259, 7.6], [-4.767, -6.505, 9.179], [-6.855, -1.081, 9.179], [-5.811, -3.793, 9.179], [-3.852, 1.631, 9.179], [-2.809, -1.081, 9.179], [-7.819, -3.006, 9.493], [-4.816, -0.297, 9.494], [-3.771, -3.008, 9.494], [-6.776, -5.72, 9.492], [-0.77, -0.297, 9.492], [-7.744, -4.536, 11.07], [-4.733, -1.821, 11.063], [-3.694, -4.535, 11.069], [-1.737, 0.886, 11.073], [-5.777, 0.887, 11.079], [-4.689, -6.475, 11.378], [-6.764, -1.049, 11.395], [-5.731, -3.761, 11.382], [-3.766, 1.664, 11.385], [-2.712, -1.044, 11.39], [-9.713, -5.296, 12.89], [-6.706, -2.583, 12.925], [-5.686, -5.294, 12.89], [-3.681, 0.138, 12.896], [-2.639, -2.581, 12.918], [-7.712, -4.51, 13.233], [-4.666, -1.8, 13.204], [-3.675, -4.508, 13.219], [-1.668, 0.918, 13.236], [-5.701, 0.896, 13.239], [-7.749, -0.261, 15.424], [-9.649, 2.279, 15.702], [-9.342, -3.406, 15.464], [-10.96, -0.697, 15.286], [-6.191, 2.294, 15.772], [-12.887, -3.318, 15.663], [-4.579, -0.493, 18.622], [-6.297, 2.238, 18.654], [-6.264, -3.155, 18.253], [-7.958, -0.492, 18.457], [-7.868, -5.85, 18.585], [-9.632, -3.141, 18.424], [-6.953, 0.802, 21.282], [-8.671, 3.514, 21.282], [-8.607, -1.91, 21.282], [-10.325, 0.802, 21.282], [-10.26, -4.622, 21.282], [-11.978, -1.91, 21.282], [-6.767, -1.094, 23.981], [-8.485, 1.618, 23.981], [-8.421, -3.806, 23.981], [-10.139, -1.094, 23.981], [-5.114, 1.618, 23.981], [-11.792, -3.806, 23.981]]}, "structure_relaxed_by_DFT": {"cell_angstrom": [[-5.089, 2.712, 0.0], [-4.961, -8.136, 0.0], [0.0, 0.0, 29.481]], "elements": ["C", "C", "C", "C", "C", "Mo", "Mo", "Mo", "Mo", "Mo", "C", "C", "C", "C", "C", "Mo", "Mo", "Mo", "Mo", "Mo", "C", "C", "C", "C", "C", "Mo", "Mo", "Mo", "Mo", "Mo", "C", "C", "C", "C", "C", "Mo", "Mo", "Mo", "Mo", "Mo", "C", "C", "C", "C", "C", "Mo", "Mo", "Mo", "Mo", "Mo", "In", "In", "In", "In", "In", "In", "In", "In", "In", "In", "In", "In", "In", "In", "In", "In", "In", "In", "In", "In", "In", "In", "In", "In"], "positions_angstrom": [[-9.046, -5.038, 5.5], [-6.044, -2.326, 5.5], [-5.0, -5.038, 5.5], [-3.042, 0.386, 5.5], [-1.998, -2.326, 5.5], [-6.878, -4.204, 5.746], [-3.876, -1.492, 5.746], [-2.832, -4.204, 5.746], [-5.834, -6.916, 5.746], [-4.92, 1.22, 5.746], [-7.872, -3.03, 7.317], [-4.869, -0.317, 7.317], [-3.826, -3.03, 7.317], [-6.828, -5.742, 7.317], [-0.824, -0.317, 7.317], [-8.872, -4.971, 7.6], [-5.87, -2.259, 7.6], [-4.826, -4.971, 7.6], [-2.868, 0.453, 7.6], [-1.824, -2.259, 7.6], [-4.767, -6.505, 9.179], [-6.855, -1.081, 9.179], [-5.811, -3.793, 9.179], [-3.852, 1.631, 9.179], [-2.809, -1.081, 9.179], [-7.824, -3.007, 9.483], [-4.82, -0.3, 9.487], [-3.775, -3.009, 9.486], [-6.781, -5.722, 9.48], [-0.776, -0.3, 9.484], [-7.77, -4.546, 11.046], [-4.762, -1.83, 11.06], [-3.723, -4.543, 11.053], [-1.762, 0.875, 11.053], [-5.805, 0.877, 11.074], [-4.721, -6.486, 11.355], [-6.799, -1.06, 11.386], [-5.764, -3.772, 11.366], [-3.795, 1.65, 11.36], [-2.745, -1.059, 11.38], [-9.74, -5.304, 12.86], [-6.735, -2.597, 12.915], [-5.717, -5.302, 12.865], [-3.703, 0.129, 12.889], [-2.668, -2.593, 12.921], [-7.743, -4.523, 13.175], [-4.699, -1.807, 13.176], [-3.707, -4.527, 13.18], [-1.695, 0.915, 13.19], [-5.705, 0.91, 13.205], [-7.783, -0.21, 15.371], [-9.727, 2.264, 15.736], [-9.326, -3.392, 15.498], [-10.992, -0.702, 15.272], [-6.221, 2.33, 15.786], [-13.004, -3.368, 15.624], [-4.612, -0.466, 18.681], [-6.314, 2.249, 18.688], [-6.271, -3.123, 18.276], [-7.988, -0.449, 18.45], [-7.856, -5.832, 18.607], [-9.62, -3.126, 18.498], [-6.933, 0.792, 21.397], [-8.651, 3.504, 21.397], [-8.586, -1.92, 21.397], [-10.304, 0.792, 21.397], [-10.24, -4.632, 21.397], [-11.958, -1.92, 21.397], [-6.747, -1.104, 24.096], [-8.465, 1.608, 24.096], [-8.4, -3.816, 24.096], [-10.118, -1.104, 24.096], [-5.093, 1.608, 24.096], [-11.772, -3.816, 24.096]]}, "work_of_adhesion_is_capped": "The calculated work to part is larger than the metal's own work of cohesion, so the work of adhesion is the latter. The work to part is the interface's, and a margin of under about 0.1 J/m² doesn't settle which would break first.", "run_times": ["search of a film's placings with PET-MAD (74 atoms): 51 s on 16 vCPUs (AMD EPYC).", "r²SCAN+rVV10 relaxation of a slab, 5 runs (24 to 74 atoms): 47 to 143 s each on 16 vCPUs (AMD EPYC)."]}